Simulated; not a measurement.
{"title": "On α-AlF₃(11-20), one Al atom takes 1 C₂H₅ in exchange for the surface's halide", "sort": "ligand exchange", "process": "A model of a step in thermal atomic layer etching. Materials and reagents are varied systematically, so this pair needn't be a known or workable etch.", "surface": "α-AlF₃(11-20). The reacting atom is one of the top Al atoms, chosen for its low coordination. It starts with 5 F as neighbours, of which 1 F is terminal.", "notation": "Each energy is that of its equation's right side less the left, so it's negative where energy is released. What isn't in square brackets is a gas.", "series": [{"series": "On fluorides and fluorinated surfaces, a metal atom takes 1 C₂H₅ in exchange for the surface's halide", "what_changes": "the surface", "here": "α-AlF₃(11-20)"}, {"series": "On surfaces of AlF₃, a metal atom takes 1 C₂H₅ in exchange for the surface's halide", "what_changes": "the face or the site", "here": "α-AlF₃(11-20)"}, {"series": "On α-AlF₃(11-20), one Al atom takes 1 of an anionic ligand in exchange for the surface's halide", "what_changes": "the ligand", "here": "C₂H₅"}, {"series": "On α-AlF₃(11-20), one Al atom takes one C₂H₅ after another", "what_changes": "their number", "here": 1}], "method": {"slab": "The slab was cut from the crystal, at r²SCAN+rVV10's lattice, as a stoichiometric and nonpolar one whose ending the learned potential PET-MAD chose. Both its sides were relaxed in r²SCAN+rVV10 before its lowest atoms were held. For this record DFT relaxed all but the 20 held atoms of the slab's 128 (Al₃₂F₉₆), in a periodic cell of 11.85 by 12.49 Å at 69° (1.39 nm²) that is 30 Å high.", "dft": "Plane-wave PAW DFT in our DFT code, with a cutoff of 570 eV (around which the plane waves fade out), the Γ point alone, Gaussian smearing of 0.02 eV and a dipole correction. Each gas is one molecule in a box, at the same cutoff. Structures were converged on r²SCAN+rVV10's own forces, to 0.03 eV/Å unless a doubt says otherwise, by our optimiser, in which a learned potential only chooses the next point. Each energy is then a single point with a search for lower electronic states, magnetic ones included. The values in HSE06-D3(BJ), rev-vdW-DF2, RPBE and ωB97M-V are such single points on r²SCAN+rVV10's structures, and not those methods' own minima or saddles. RPBE has no dispersion term, so can put a state that dispersion binds, as it does a large adsorbed molecule, far too high.", "search": "Each changed surface was searched with the potential PET-MAD-S 1.6, learned from r²SCAN without spin, with D3(BJ) added, in 144 to 480 relaxations from random starts, short hot dynamics, ligands placed anew and hops of anions. Only forms in which every ligand is whole and bonded to the reacting atom, and no other metal atom has moved by over 1.6 Å, were counted. Those counts include a deeper search, from new starts and with more moves of anions, for the surface without its Al atom and 3 F. The vacancy was also searched without the limit on moves. Molecules' shapes and spins were searched with the learned potential OrbMol-v2. DFT relaxed the lowest one or few of each, and its own lowest is given. A lower form may exist.", "crystal": "The bulk crystal is AlF₃ in the space group R-3c, relaxed in r²SCAN+rVV10, with a 5×5×5 mesh of k-points."}, "known_errors": ["This sort missed our check against the temperatures at which chlorosilanes and TiCl₄ begin to etch fluoride powders, which tests only an order. Over 17 cases, the energy of an atom's whole removal from one flat face in r²SCAN+rVV10 put 28 of 38 like pairs (74%) in the measured order, where the mark was 75% and chance gives 50%. Those cases rest on seven slabs, and no other ligand or sort of surface was tested.", "A search with twice the effort and another seed led DFT to a form of one of the changed surfaces over 0.1 eV lower in 11 of 46 repeated cases (by up to 1.33 eV). Those repeats were made without any deeper search. On halides, slabs with 1.5 to 2.1 times the atoms changed 12 cases' energies by 0.076 eV on average (2.1% of their mean size), and by at most 0.22. VASP, on the same structures and where it found the same total moments, changed 26 cases' energies by 0.035 eV on average (1.3% of their mean size), and by at most 0.18. A finer k-mesh changed 24 cases' energies by 0.007 eV on average (0.2% of their mean size), and by at most 0.08.", "With two or more ligands on the atom, one search alone can miss a far lower form. ", "Molecules and crystals passed our check of the changes between like cases, against measured or tabulated enthalpies, which include the vibrations that these energies lack. r²SCAN+rVV10's mean errors, with their shares of the enthalpies' mean size, were 0.17 eV (5%) for 19 sublimations of halides, 0.10 eV (9%) for 13 gaseous dimers and adducts, 0.31 eV (33%) for 9 gas reactions that each exchange two to four F for Cl (half of it from InF₃ alone) and 0.33 eV (35%) for 4 reactions that form gaseous acetylacetonates. In the first two groups its values mostly lie above the enthalpies. On r²SCAN+rVV10's structures the four shares were 4, 8, 50 and 52% in HSE06-D3(BJ); 11, 10, 39 and 46% in rev-vdW-DF2; 43, 42, 41 and 53% in RPBE; 4, 5, 35 and 24% in ωB97M-V.", "Energies are electronic ones, extrapolated to no smearing, with no zero-point, thermal or entropy terms and no spin–orbit coupling. They hold for this slab and coverage, and the slab's size wasn't varied for this case.", "These are differences between minima. No barrier was calculated, nor any decomposition of the ligands, and each gas is the one written molecule, though some would condense or form larger ones."], "values": [{"quantity": "energy to take up the last ligand from its acid", "definition": "[the starting surface] + C₂H₆ → [the surface with 1 C₂H₅ on its Al atom and 1 F fewer] + HF", "eV": {"r²SCAN+rVV10": 1.88, "HSE06-D3(BJ)": 1.74, "rev-vdW-DF2": 1.77, "RPBE": 2.05, "ωB97M-V": 1.78}, "agreement": "The 4 methods with dispersion agree on the sign, and span 0.14 eV, or 7% of r²SCAN+rVV10's value. RPBE, without dispersion, has the same sign as r²SCAN+rVV10."}, {"quantity": "energy for the atom to leave with its ligands", "definition": "[the surface with 1 C₂H₅ on its Al atom and 1 F fewer] → [the surface without its Al atom and 3 F] + AlF₂(C₂H₅)", "eV": {"r²SCAN+rVV10": 4.26, "HSE06-D3(BJ)": 3.9, "rev-vdW-DF2": 3.51, "RPBE": 1.93, "ωB97M-V": 4.07}, "agreement": "The 4 methods with dispersion agree on the sign, and span 0.75 eV, or 18% of r²SCAN+rVV10's value. RPBE, without dispersion, has the same sign as r²SCAN+rVV10."}, {"quantity": "energy for the atom to leave as its plain halide", "definition": "[the starting surface] → [the surface without its Al atom and 3 F] + AlF₃", "eV": {"r²SCAN+rVV10": 4.28, "HSE06-D3(BJ)": 3.91, "rev-vdW-DF2": 3.52, "RPBE": 2.24, "ωB97M-V": 4.06}, "agreement": "The 4 methods with dispersion agree on the sign, and span 0.76 eV, or 18% of r²SCAN+rVV10's value. RPBE, without dispersion, has the same sign as r²SCAN+rVV10."}, {"quantity": "energy of the whole removal from this site", "definition": "[the starting surface] + C₂H₆ → [the surface without its Al atom and 3 F] + AlF₂(C₂H₅) + HF", "eV": {"r²SCAN+rVV10": 6.15, "HSE06-D3(BJ)": 5.64, "rev-vdW-DF2": 5.28, "RPBE": 3.98, "ωB97M-V": 5.85}, "agreement": "The 4 methods with dispersion agree on the sign, and span 0.87 eV, or 14% of r²SCAN+rVV10's value. RPBE, without dispersion, has the same sign as r²SCAN+rVV10."}, {"quantity": "energy of the vacancy's healing", "definition": "[the surface without its Al atom and 3 F] → [the surface without its Al atom and 3 F, with its other metal atoms free to change sites]", "eV": {"HSE06-D3(BJ)": -0.85, "rev-vdW-DF2": -0.84, "RPBE": -0.67, "ωB97M-V": -0.92}}, {"quantity": "energy of the whole removal from the bulk crystal", "definition": "[one Al atom's share of the bulk crystal] + C₂H₆ → AlF₂(C₂H₅) + HF", "eV": {"r²SCAN+rVV10": 5.3, "HSE06-D3(BJ)": 4.87, "rev-vdW-DF2": 4.59, "RPBE": 3.56, "ωB97M-V": 5.05}, "agreement": "The 4 methods with dispersion agree on the sign, and span 0.71 eV, or 13% of r²SCAN+rVV10's value. RPBE, without dispersion, has the same sign as r²SCAN+rVV10."}, {"quantity": "dimerisation energy of the product", "definition": "2 AlF₂(C₂H₅) → (AlF₂(C₂H₅))₂", "eV": {"r²SCAN+rVV10": -2.17, "HSE06-D3(BJ)": -2.0, "rev-vdW-DF2": -1.84, "RPBE": -1.44, "ωB97M-V": -2.04}, "agreement": "The 4 methods with dispersion agree on the sign, and span 0.33 eV, or 15% of r²SCAN+rVV10's value. RPBE, without dispersion, has the same sign as r²SCAN+rVV10."}, {"quantity": "energy to take up the last ligand from another reagent", "definition": "[the starting surface] + Zn(C₂H₅)₂ → [the surface with 1 C₂H₅ on its Al atom and 1 F fewer] + ZnF(C₂H₅)", "eV": {"r²SCAN+rVV10": 0.57, "HSE06-D3(BJ)": 0.52, "rev-vdW-DF2": 0.5, "RPBE": 0.76, "ωB97M-V": 0.52}, "agreement": "The 4 methods with dispersion agree on the sign, and span 0.07 eV, or 12% of r²SCAN+rVV10's value. RPBE, without dispersion, has the same sign as r²SCAN+rVV10."}, {"quantity": "energy of the whole removal from this site by that reagent", "definition": "[the starting surface] + Zn(C₂H₅)₂ → [the surface without its Al atom and 3 F] + AlF₂(C₂H₅) + ZnF(C₂H₅)", "eV": {"r²SCAN+rVV10": 4.83, "HSE06-D3(BJ)": 4.42, "rev-vdW-DF2": 4.01, "RPBE": 2.7, "ωB97M-V": 4.59}, "agreement": "The 4 methods with dispersion agree on the sign, and span 0.82 eV, or 17% of r²SCAN+rVV10's value. RPBE, without dispersion, has the same sign as r²SCAN+rVV10."}], "notes": ["The energies of leaving and removal are to the vacancy at the atom's own site. Adding the energy of healing gives them once its neighbours have moved."], "states": {"about": "All of these are r²SCAN+rVV10's, unless a key names another method. An atom's number is its place in the cell, and a bonded neighbour is any atom within about 1.3 times the sum of the covalent radii. A slab's gap and edges are those of the whole thin slab at its k-points, surface states and underside included, so they aren't the material's own. Where a molecule has no bound empty level, its LUMO is a state of its box. The dipole is the whole cell's, and is positive where its positive end is on top. Numbers differ from state to state. Positions are those of the reacting atom, its ligands and their bonded neighbours, or of the atoms around a vacancy, with the vacuum along +z.", "each": [{"state": "the starting surface", "formula": "Al₃₂F₉₆", "bonded_neighbours_Å": {"Al32": "F117 1.64, F90 1.76, F87 1.79, F86 1.81, F102 1.83"}, "bonds_that_tie_it_to_the_surface_Å": {"Al32": [1.76, 1.79, 1.81, 1.83]}, "bader_charges_e": {"Al32": 2.65}, "gap_eV": {"r²SCAN+rVV10": 7.12, "HSE06-D3(BJ)": 8.54}, "band_edges_from_the_vacuum_eV": {"r²SCAN+rVV10": {"highest_filled": -10.54, "lowest_empty": -3.43}, "HSE06-D3(BJ)": {"highest_filled": -11.74, "lowest_empty": -3.2}}, "dipole_e_Å": 0.0, "positions_Å": "Al32 2.21 5.83 14.37; F86 1.20 7.26 14.83; F87 0.74 5.15 13.60; F90 2.78 6.72 12.96; F102 3.07 4.34 13.75; F117 3.17 5.92 15.69"}, {"state": "the surface with 1 C₂H₅ on its Al atom and 1 F fewer", "formula": "Al₃₂C₂H₅F₉₅", "other_starts_relaxed_by_dft_lie_higher_by_eV": [0.01, 0.02, 0.28], "bonded_neighbours_Å": {"Al32": "F90 1.79, F87 1.82, F86 1.84, F102 1.88, C128 1.94"}, "bonds_that_tie_it_to_the_surface_Å": {"Al32": [1.79, 1.82, 1.84, 1.88]}, "ligands'_bonds_to_metal_atoms_Å": ["C₂H₅: C128–Al32 1.94"], "rise_from_its_starting_place_Å": 0.07, "bader_charges_e": {"Al32": 2.55, "C128": -0.71, "sum over the ligands": -0.7}, "gap_eV": {"r²SCAN+rVV10": 4.7, "HSE06-D3(BJ)": 5.62}, "band_edges_from_the_vacuum_eV": {"r²SCAN+rVV10": {"highest_filled": -7.75, "lowest_empty": -3.05}, "HSE06-D3(BJ)": {"highest_filled": -8.43, "lowest_empty": -2.82}}, "dipole_e_Å": 0.28, "positions_Å": "Al32 2.23 5.84 14.44; F86 1.16 7.29 14.82; F87 0.76 5.15 13.60; F90 2.78 6.71 12.98; F102 3.09 4.32 13.76; C128 3.33 5.96 16.04; C129 3.40 7.34 16.71; H130 4.34 5.64 15.75; H131 3.02 5.21 16.77; H132 2.45 7.60 17.19; H133 3.61 8.15 16.00; H134 4.17 7.37 17.48"}, {"state": "C₂H₆", "formula": "C₂H₆", "bonded_neighbours_Å": {"H1": "C2 1.09"}, "bader_charges_e": {"H1": -0.02, "C2": 0.06}}, {"state": "HF", "formula": "HF", "bonded_neighbours_Å": {"H1": "F2 0.92"}, "bader_charges_e": {"H1": 0.72, "F2": -0.72}}, {"state": "the surface without its Al atom and 3 F", "formula": "Al₃₁F₉₃", "other_starts_relaxed_by_dft_lie_higher_by_eV": [0.06, 0.1, 0.26, 0.53], "bonded_neighbours_Å": {"F113": "Al21 1.68", "F85": "Al16 1.67", "Al21": "F113 1.68, F88 1.82, F90 1.83, F87 1.83, F101 1.85, F89 1.87", "Al30": "F112 1.61, F73 1.71, F83 1.71, F108 1.75", "Al24": "F116 1.61, F106 1.71, F98 1.71, F104 1.71"}, "gap_eV": {"r²SCAN+rVV10": 6.67, "HSE06-D3(BJ)": 8.06}, "dipole_e_Å": 0.44, "positions_Å": "Al21 15.94 7.26 12.10; Al24 15.96 2.72 14.42; Al30 12.26 8.63 14.19; F85 12.39 5.20 13.55; F113 14.55 6.82 12.94"}, {"state": "AlF₂(C₂H₅)", "formula": "AlC₂H₅F₂", "bonded_neighbours_Å": {"Al1": "F3 1.64, F2 1.64, C4 1.93"}, "bader_charges_e": {"Al1": 2.48, "F2": -0.88, "F3": -0.89, "C4": -0.73}, "homo_lumo_gap_eV": {"r²SCAN+rVV10": 6.34, "HSE06-D3(BJ)": 6.93}, "positions_Å": "Al1 7.35 7.19 7.50; F2 8.17 7.42 6.09; F3 6.20 6.01 7.50; C4 7.72 8.26 9.07; C5 8.85 9.29 8.90; H6 7.95 7.57 9.89; H7 6.79 8.75 9.37; H8 8.62 10.00 8.11; H9 9.79 8.82 8.64; H10 9.01 9.86 9.82"}, {"state": "AlF₃", "formula": "AlF₃", "bonded_neighbours_Å": {"Al1": "F4 1.63, F3 1.63, F2 1.63"}, "bader_charges_e": {"Al1": 2.6, "F4": -0.87}}, {"state": "the surface without its Al atom and 3 F, with its other metal atoms free to change sites", "formula": "Al₃₁F₉₃", "other_starts_relaxed_by_dft_lie_higher_by_eV": [0.0, 0.1], "bonded_neighbours_Å": {"F88": "Al30 1.76, Al21 1.79", "F85": "Al16 1.80, Al30 1.84", "Al30": "F113 1.63, F88 1.76, F73 1.78, F85 1.84, F83 1.87", "F100": "Al24 1.64", "Al27": "F111 1.62, F108 1.68, F109 1.72, F107 1.72"}, "gap_eV": {"r²SCAN+rVV10": 6.77, "HSE06-D3(BJ)": 8.18}, "dipole_e_Å": 0.13}, {"state": "(AlF₂(C₂H₅))₂", "formula": "Al₂C₄H₁₀F₄", "other_starts_relaxed_by_dft_lie_higher_by_eV": [0.05], "bonded_neighbours_Å": {"Al1": "F3 1.65, F12 1.81, F2 1.81, C4 1.93", "Al11": "F13 1.65, F2 1.81, F12 1.81, C14 1.93"}, "bader_charges_e": {"Al1": 2.52, "Al11": 2.52, "F13": -0.88, "C14": -0.72}}, {"state": "Zn(C₂H₅)₂", "formula": "ZnC₄H₁₀", "bonded_neighbours_Å": {"Zn1": "C2 1.93, C9 1.93"}, "bader_charges_e": {"Zn1": 0.78, "C9": -0.31}}, {"state": "ZnF(C₂H₅)", "formula": "ZnC₂H₅F", "bonded_neighbours_Å": {"Zn1": "F2 1.74, C3 1.90"}, "bader_charges_e": {"Zn1": 0.99, "F2": -0.72, "C3": -0.27}}]}, "run_times": ["r²SCAN+rVV10 relaxation in our DFT code, with the learned potential PET-MAD choosing the steps, 13 runs (124 to 134 atoms): 43 to 418 s each on 16 vCPUs (AMD EPYC, Intel Xeon).", "r²SCAN+rVV10 single point in our DFT code, with a search for lower electronic states, 13 runs (124 to 134 atoms): 50 to 117 s each on 16 vCPUs (AMD EPYC, Intel Xeon, Intel Xeon 6975P-C).", "search for low forms with the learned potential PET-MAD and D3(BJ), 5 runs (124 to 134 atoms): 1,479 to 3,736 s each on 16 vCPUs (AMD EPYC, Intel Xeon).", "search for low forms with the learned potential PET-MAD and D3(BJ) (128 atoms): 2,065 s on 32 vCPUs (Intel Xeon).", "rev-vdW-DF2 single point in our DFT code, with a search for lower electronic states, 4 runs (124 to 134 atoms): 34 to 61 s each on 16 vCPUs (AMD EPYC, Intel Xeon).", "RPBE single point in our DFT code, with a search for lower electronic states, 4 runs (124 to 134 atoms): 24 to 89 s each on 16 vCPUs (AMD EPYC, Intel Xeon).", "HSE06-D3(BJ) single point in our DFT code, with a search for lower electronic states, 3 runs (124 to 128 atoms): 11 s each on one H200.", "ωB97M-V single point in our DFT code, with a search for lower electronic states, 3 runs (124 to 128 atoms): 23 to 42 s each on one H200.", "HSE06-D3(BJ) single point in our DFT code, with a search for lower electronic states (134 atoms): 15 s on one H100.", "ωB97M-V single point in our DFT code, with a search for lower electronic states (134 atoms): 37 s on one H100.", "search for a molecule's low forms with the learned potential OrbMol-v2, 7 runs (2 to 19 atoms): 11 to 112 s each on 8 vCPUs (AMD EPYC, Intel Xeon).", "r²SCAN+rVV10 relaxation of a molecule in our DFT code, with the learned potential OrbMol-v2 choosing the steps, 8 runs (2 to 20 atoms): 12 to 77 s each on 16 vCPUs (AMD EPYC, Intel Xeon).", "r²SCAN+rVV10 single point of a molecule in our DFT code, with a search for lower electronic states, 6 runs (2 to 15 atoms): 29 to 118 s each on 8 vCPUs (AMD EPYC, AMD EPYC 9755).", "rev-vdW-DF2 single point of a molecule in our DFT code, with a search for lower electronic states, 6 runs (2 to 15 atoms): 18 to 62 s each on 8 vCPUs (AMD EPYC, AMD EPYC 9755).", "RPBE single point of a molecule in our DFT code, with a search for lower electronic states, 6 runs (2 to 15 atoms): 9 to 29 s each on 8 vCPUs (AMD EPYC, AMD EPYC 9755).", "HSE06-D3(BJ) single point of a molecule in our DFT code, with a search for lower electronic states, 4 runs (2 to 10 atoms): 19 to 85 s each on 8 vCPUs (AMD EPYC, AMD EPYC 9755).", "ωB97M-V single point of a molecule in our DFT code, with a search for lower electronic states, 3 runs (2 to 8 atoms): 63 to 66 s each on 8 vCPUs (AMD EPYC).", "a run of our DFT code that needed more memory (10 atoms): 163 s on 8 vCPUs (Intel Xeon).", "ωB97M-V single point of a molecule in our DFT code, with a search for lower electronic states, 2 runs (10 to 20 atoms): 92 to 165 s each on 16 vCPUs (Intel Xeon).", "r²SCAN+rVV10 single point of a molecule in our DFT code, with a search for lower electronic states, 2 runs (20 atoms): 68 s each on 16 vCPUs (Intel Xeon).", "rev-vdW-DF2 single point of a molecule in our DFT code, with a search for lower electronic states (20 atoms): 33 s on 16 vCPUs (AMD EPYC).", "RPBE single point of a molecule in our DFT code, with a search for lower electronic states (20 atoms): 18 s on 16 vCPUs (AMD EPYC).", "HSE06-D3(BJ) single point of a molecule in our DFT code, with a search for lower electronic states (20 atoms): 99 s on 16 vCPUs (AMD EPYC 9755).", "HSE06-D3(BJ) single point of a molecule in our DFT code, with a search for lower electronic states, 2 runs (9 to 15 atoms): 10 to 13 s each on one H200.", "ωB97M-V single point of a molecule in our DFT code, with a search for lower electronic states, 2 runs (9 to 15 atoms): 15 to 20 s each on one H200.", "r²SCAN+rVV10 single point of the bulk crystal in our DFT code, with a search for lower electronic states (8 atoms): 4 s on 16 vCPUs (AMD EPYC).", "rev-vdW-DF2 single point of the bulk crystal in our DFT code, with a search for lower electronic states (8 atoms): 4 s on 16 vCPUs (AMD EPYC).", "RPBE single point of the bulk crystal in our DFT code, with a search for lower electronic states (8 atoms): 3 s on 16 vCPUs (AMD EPYC).", "HSE06-D3(BJ) single point of the bulk crystal in our DFT code, with a search for lower electronic states (8 atoms): 42 s on 16 vCPUs (AMD EPYC).", "ωB97M-V single point of the bulk crystal in our DFT code, with a search for lower electronic states (8 atoms): 23 s on one H200."]}